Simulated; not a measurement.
{"formula": "K3InO3", "space_group": "P-1", "property": "relaxed structure and formation energy", "method": {"name": "r²SCAN", "program": "dft", "known_error": "On oxides and halides in our tests, it missed measured formation enthalpies by 0.07 eV per atom and volumes by 1% on average. Its competing phases and elements may have used any of our builds. Put on one zero, their energies agreed within 0.13 meV per atom in nine of ten, but about one magnetic run in fifty ended in another state."}, "notes": ["A learned potential took the relaxation's first steps, and DFT finished it. No distortion of lower symmetry was looked for, except any that an order of spins or orbitals brings, so the crystal may be unstable against one.", "The hull is built from a list of measured and predicted phases of these elements, in the same method. Most of those were relaxed by a learned potential and then loosely by DFT, which in a few left the potential's cell as it was.", "A label such as K1 counts that element's sites, in the structure's order.", "The formation energy is relative to bcc K, tetragonal In and O₂ molecules.", "The gap of an oxide of Zn, Cd, In or tetravalent Sn in r²SCAN is often half the real one."], "structure": {"cell": {"a": 6.532, "b": 6.68, "c": 7.203, "alpha": 65.39, "beta": 90.29, "gamma": 85.33}, "sites": [["K", "2i", 0.0651, 0.2602, 0.4396], ["K", "2i", 0.1417, 0.2685, 0.9748], ["K", "2i", 0.4342, 0.7644, 0.7517], ["In", "2i", 0.3658, 0.6778, 0.3197], ["O", "2i", 0.2478, 0.5819, 0.1104], ["O", "2i", 0.2568, 0.96, 0.3419], ["O", "2i", 0.3152, 0.4246, 0.62]], "relaxed_in": "r²SCAN", "before_relaxation": {"source": "a calculated one from the Open Quantum Materials Database", "space_group": "P-1", "cell": {"a": 6.556, "b": 6.66, "c": 7.229, "alpha": 65.59, "beta": 89.63, "gamma": 85.14}, "sites": [["K", "2i", 0.0658, 0.2608, 0.4422], ["K", "2i", 0.1395, 0.264, 0.9761], ["K", "2i", 0.4306, 0.7676, 0.7526], ["In", "2i", 0.3678, 0.6798, 0.3197], ["O", "2i", 0.2467, 0.5877, 0.1076], ["O", "2i", 0.2573, 0.9645, 0.3429], ["O", "2i", 0.3126, 0.4237, 0.6226]]}}, "values": {"formation_energy_eV_per_atom": -1.564, "energy_above_hull_meV_per_atom": 9, "cohesive_energy_eV_per_atom": 3.49, "band_gap_eV": 2.43, "gap_is_direct": true, "least_direct_gap_eV": 2.43, "density_g_per_cm3": 3.27, "volume_Å3_per_atom": 20.33, "magnetic_order": "none", "dimensions_of_bonding": 3, "is_polar": false, "nearest_neighbours_Å": {"In–O": 2.03, "K–O": 2.62}, "neighbours": {"K1": "5 O at 2.62 to 3.03 Å", "K2": "4 O (2 at 2.63, 1 at 2.64 and 1 at 2.78 Å) [KO₄, with angles of 88 to 134°]", "K3": "5 O at 2.70 to 2.95 Å", "In": "4 O at 2.03 to 2.17 Å [InO₄, with angles of 88 to 122°]", "O1 and O2": "1 In at 2.03 to 2.04 Å and 5 K at 2.62 to 2.88 Å", "O3": "2 In at 2.12 and 2.17 Å (92° apart) and 4 K at 2.63 to 3.03 Å"}, "shortest_distances_of_other_pairs_Å": {"In–In": 3.1, "K–K": 3.33, "K–In": 3.36}, "lowest_mixture_of_other_formulas": [{"formula": "K5InO4", "space_group": "P-1", "share_of_atoms": 0.714, "formation_energy_eV_per_atom": -1.476, "structure_is_from": "the Materials Project"}, {"formula": "KInO2", "space_group": "R-3m", "share_of_atoms": 0.286, "formation_energy_eV_per_atom": -1.816, "structure_is_from": "the Materials Project"}], "energy_above_that_mixture_meV_per_atom": 9}, "notes_on_the_results": {"notes": ["Through its 4 O, In shares an edge with 1 In. That count leaves out K.", "Another structure of this formula, one built by analogy with a form of Cs₃InO₃, in space group P2_1/c, is level with the crystal, and its volume is about 2% smaller.", "No moments survive from a start with parallel spins.", "The band gap is direct, at Γ."]}, "run_times": {"relaxation_and_ground_state": ["The learned potential PET-MAD, first guess at the structure, which DFT may not use (14 atoms): 11 s on 4 vCPUs (AMD EPYC).", "r²SCAN single point (14 atoms, 36 k-points, spin-polarised): 25 s on 4 vCPUs (Intel Xeon).", "r²SCAN single point (14 atoms, 150 k-points): 10 s on 16 vCPUs (Intel Xeon).", "r²SCAN relaxation (14 atoms, 36 k-points, 4 steps): 8 s on 16 vCPUs (Intel Xeon).", "r²SCAN single point with band energies (14 atoms, 36 k-points, bands at 154 k-points): 17 s on 16 vCPUs (Intel Xeon).", "r²SCAN single point with band energies (14 atoms, 36 k-points, bands at 7 k-points): 15 s on 4 vCPUs (Intel Xeon).", "Together these used 13 vCPU-minutes."]}}